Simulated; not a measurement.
{"title": "On α-AlF₃(01-12) at its fivefold site, BBr₃ hands one Br to one Al atom, and leaves with one of the surface's halogen atoms", "sort": "barrier of a ligand exchange", "process": "A model of a step in thermal atomic layer etching. Materials and reagents are varied systematically, so this pair needn't be a known or workable etch.", "equation": "F* + BBr₃ → Br* + BFBr₂", "notation": "A star marks what is bound to the surface. Each gas is the one written molecule, though some would condense or form dimers, as those of Al and Ga do strongly.", "surface": "α-AlF₃(01-12) at its fivefold site. The reacting atom is one of the top Al atoms, chosen for its low coordination. It starts with 5 F as neighbours, of which no F is terminal. Only paths that hand the ligand to that atom were searched.", "series": [{"series": "On fluorides and fluorinated surfaces, BBr₃ hands one Br to a metal atom, and leaves with one of the surface's halogen atoms", "what_changes": "the surface", "here": "α-AlF₃(01-12) at its fivefold site"}, {"series": "On surfaces of AlF₃, BBr₃ hands one Br to a metal atom, and leaves with one of the surface's halogen atoms", "what_changes": "the face or the site", "here": "α-AlF₃(01-12) at its fivefold site"}, {"series": "On the fivefold site of the (01-12) face of a trifluoride of corner-sharing octahedra, BBr₃ hands one Br to a metal atom, and leaves with one of the surface's halogen atoms", "what_changes": "the compound", "here": "AlF₃"}, {"series": "On α-AlF₃(01-12) at its fivefold site, a reagent hands one Br to one Al atom, and leaves with one of the surface's halogen atoms", "what_changes": "the reagent", "here": "BBr₃"}, {"series": "On α-AlF₃(01-12) at its fivefold site, BL₃ hands one L to one Al atom, and leaves with one of the surface's halogen atoms", "what_changes": "the ligand L", "here": "Br"}], "method": {"slab": "The slab was cut from the crystal, at r²SCAN+rVV10's lattice, as a stoichiometric and nonpolar one whose ending the learned potential PET-MAD chose. Both its sides were relaxed in r²SCAN+rVV10 before its lowest atoms were held. For this record DFT relaxed all but the 56 held atoms of the slab's 192 (Al₄₈F₁₄₄), in a periodic cell of 13.87 by 13.87 Å at 88° (1.92 nm²) that is 25 Å high.", "dft": "Plane-wave PAW DFT, with a cutoff of 570 eV (around which the plane waves fade out), the Γ point alone, Gaussian smearing of 0.02 eV and a dipole correction. Each gas is one molecule in a box, at the same cutoff. Structures were converged on r²SCAN+rVV10's own forces, to 0.03 eV/Å unless a doubt says otherwise, by our optimiser, in which a learned potential only chooses the next point. Each energy is then a single point with a search for lower electronic states, magnetic ones included. The values in HSE06-D3(BJ), rev-vdW-DF2, RPBE and ωB97M-V are such single points on r²SCAN+rVV10's structures, and not those methods' own minima or saddles. RPBE has no dispersion term, so can put a state that dispersion binds, as it does a large adsorbed molecule, far too high.", "search": "Paths were searched with the potential PET-MAD (PET-MAD-S 1.6, learned from r²SCAN without spin), with D3(BJ) added. From 48 choices of reacting atoms it relaxed 201 poses with the bonds half made, tried to climb from 34 of them to saddles, and drove the bonds from 20 other starts, and found 39 paths, repeats included. The choices were of these sorts: B goes to a terminal F that isn't bonded to that Al atom; B goes to a bridging F of the same Al atom; B goes to a bridging F that isn't bonded to that Al atom. 2 of the lowest paths were then tried in DFT. The record gives one that runs downhill from the gas if there is one, and otherwise the lowest, preferring those without side reactions. Each saddle has a negative curvature in DFT, and was followed down on both sides. A lower path, or another reaction altogether, may exist. Where a path's products lie above its saddle, it was ranked mostly by their energy in the potential. The chosen path began with the reagent's centre already on the anion, so DFT also sought the way there, by drawing that bond apart. The potential also searched for deeper bound states, from about 30 starts in which the ligand had already passed.", "zero_point_terms": "They are harmonic, from the vibrations of 16 atoms at and around the reacting bonds, with all the others held.", "warnings": "The optimiser's points go through the program's interface for dynamics, which can warn of a trajectory's energy whenever the search jumps to an unrelated structure. A real change of electronic state at a given structure shows against its single point, and is then listed as a doubt."}, "known_errors": ["This sort missed our check against the temperatures at which chlorosilanes begin to exchange Cl for F on fluoride powders, which tests only an order. Over 14 cases, the path's highest point over the free reagent in r²SCAN+rVV10 put 16 of 22 like pairs (73%) in the measured order, where the mark was 75% and chance gives 50%. No other reagent or sort of surface was tested. Si(CH₃)₄, which doesn't react, lay above SiCl₄ on 5 of the 5 fluorides that have both values, where the mark was 5 of 6. No single step's measured barrier was found.", "A search with twice the effort and another seed led DFT to a highest saddle or a product over 0.1 eV lower in 8 of 28 repeated cases (by up to 1.19 eV), and to another sort of outcome in 3. On bare oxides alone, it found a lower one in 4 of 7. A finer k-mesh changed 14 cases' energies by 0.003 eV on average (0.4% of their mean size), and by at most 0.01.", "Molecules and crystals passed our check of the changes between like cases, against measured or tabulated enthalpies, which include the vibrations that these energies lack. r²SCAN+rVV10's mean errors, with their shares of the enthalpies' mean size, were 0.17 eV (5%) for 19 sublimations of halides, 0.10 eV (9%) for 13 gaseous dimers and adducts, 0.31 eV (33%) for 9 gas reactions that each exchange two to four F for Cl (half of it from InF₃ alone) and 0.33 eV (35%) for 4 reactions that form gaseous acetylacetonates. In the first two groups its values mostly lie above the enthalpies. On r²SCAN+rVV10's structures the four shares were 4, 8, 50 and 52% in HSE06-D3(BJ); 11, 10, 39 and 46% in rev-vdW-DF2; 43, 42, 41 and 53% in RPBE; 4, 5, 35 and 24% in ωB97M-V.", "Energies are electronic ones, extrapolated to no smearing, with no zero-point, thermal or entropy terms and no spin–orbit coupling. They hold for this slab and coverage, and the slab's size wasn't varied for this case."], "reacting_bonds": {"site_and_mechanism": "B goes to a terminal F that isn't bonded to that Al atom", "bonds_to_form": ["Br196–Al16", "B193–F183"], "bonds_to_break": ["B193–Br196"], "bonds_free_to_break_or_stay": ["F183–Al45"]}, "outcome": "One saddle was found on the path. This path's largest rise is from the path's end to the products apart. Off this path, a larger rise is the leaving molecule's desorption (with any later settling of the surface), after the exchange, from the most strongly bound state that a separate search found.", "values": [{"quantity": "barrier", "definition": "The energy of the saddle less that of the path's start.", "eV": {"r²SCAN+rVV10": 0.58, "HSE06-D3(BJ)": 0.59, "rev-vdW-DF2": 0.53, "RPBE": 0.37, "ωB97M-V": 0.53}, "agreement": "The slab's 4 methods with dispersion span 0.06 eV, or 10% of r²SCAN+rVV10's value.", "zero_point_term_to_add_eV": {"r²SCAN+rVV10": -0.01}}, {"quantity": "saddle's energy from the gas", "definition": "The energy of the saddle less that of the reactants apart. It's negative where the saddle lies below the gas's level.", "eV": {"r²SCAN+rVV10": -0.56, "HSE06-D3(BJ)": -0.51, "rev-vdW-DF2": -0.32, "RPBE": 0.64, "ωB97M-V": -0.61}, "agreement": "The slab's 4 methods with dispersion agree on the sign, and span 0.29 eV, or 52% of r²SCAN+rVV10's value. RPBE, without dispersion, has the opposite sign to r²SCAN+rVV10.", "zero_point_term_to_add_eV": {"r²SCAN+rVV10": 0.03}}, {"quantity": "reverse barrier", "definition": "The energy of the saddle less that of the path's end.", "eV": {"r²SCAN+rVV10": 0.79, "HSE06-D3(BJ)": 0.81, "rev-vdW-DF2": 0.72, "RPBE": 0.6, "ωB97M-V": 0.78}, "agreement": "The slab's 4 methods with dispersion span 0.09 eV, or 11% of r²SCAN+rVV10's value.", "zero_point_term_to_add_eV": {"r²SCAN+rVV10": -0.01}}, {"quantity": "largest rise", "definition": "Each method's own largest rise from one state to a later one, between the reactants and the products, among the path's states that it calculated. In r²SCAN+rVV10 it's from the path's end to the products apart.", "eV": {"r²SCAN+rVV10": 1.04, "HSE06-D3(BJ)": 0.96, "rev-vdW-DF2": 0.78, "RPBE": 0.64, "ωB97M-V": 1.01}, "agreement": "The slab's 4 methods with dispersion span 0.26 eV, or 25% of r²SCAN+rVV10's value.", "zero_point_term_to_add_eV": {"r²SCAN+rVV10": -0.02}}, {"quantity": "adsorption energy", "definition": "The energy of the path's start less that of the reactants apart. It's negative where the gas binds. That state is a chemically bound adduct, with B193–F183 formed. Only places near the reacting sites were searched.", "eV": {"r²SCAN+rVV10": -1.15, "HSE06-D3(BJ)": -1.1, "rev-vdW-DF2": -0.84, "RPBE": 0.27, "ωB97M-V": -1.13}, "agreement": "The slab's 4 methods with dispersion agree on the sign, and span 0.31 eV, or 27% of r²SCAN+rVV10's value. RPBE, without dispersion, has the opposite sign to r²SCAN+rVV10.", "zero_point_term_to_add_eV": {"r²SCAN+rVV10": 0.04}}, {"quantity": "reaction energy", "definition": "The energy of the products apart less that of the reactants apart. It's negative where the step releases energy. The surface after was relaxed from this path's end, and may not be in its lowest form.", "eV": {"r²SCAN+rVV10": -0.31, "HSE06-D3(BJ)": -0.36, "rev-vdW-DF2": -0.26, "RPBE": -0.14, "ωB97M-V": -0.38}, "agreement": "The slab's 4 methods with dispersion agree on the sign, and span 0.12 eV, or 39% of r²SCAN+rVV10's value. RPBE, without dispersion, has the same sign as r²SCAN+rVV10.", "zero_point_term_to_add_eV": {"r²SCAN+rVV10": 0.01}}, {"quantity": "reaction energy before anything leaves", "definition": "The energy of the path's end less that of the reactants apart.", "eV": {"r²SCAN+rVV10": -1.35, "HSE06-D3(BJ)": -1.32, "rev-vdW-DF2": -1.03, "RPBE": 0.04, "ωB97M-V": -1.39}, "agreement": "The slab's 4 methods with dispersion agree on the sign, and span 0.36 eV, or 27% of r²SCAN+rVV10's value. RPBE, without dispersion, has the opposite sign to r²SCAN+rVV10.", "zero_point_term_to_add_eV": {"r²SCAN+rVV10": 0.03}}, {"quantity": "desorption energy of what leaves", "definition": "The energy of the products apart less that of the path's end. It includes the surface's relaxation afterwards, and no barrier to it was searched for.", "eV": {"r²SCAN+rVV10": 1.04, "HSE06-D3(BJ)": 0.96, "rev-vdW-DF2": 0.78, "RPBE": -0.18, "ωB97M-V": 1.01}, "agreement": "The slab's 4 methods with dispersion agree on the sign, and span 0.26 eV, or 25% of r²SCAN+rVV10's value. RPBE, without dispersion, has the opposite sign to r²SCAN+rVV10.", "zero_point_term_to_add_eV": {"r²SCAN+rVV10": -0.02}}, {"quantity": "energy of the deepest bound state that a separate search found", "definition": "From the reactants apart. The potential proposed it, and DFT relaxed it. The way into it wasn't calculated. In it the exchange is done, and the molecule that is to leave is still adsorbed. It has the bonds Al29–Br195 2.65, Al31–Br194 2.76, Al45–Br196 2.32, F177–B193 1.46, F183–B193 1.32, B193–Br194 2.07 and B193–Br195 2.09 Å.", "eV": {"r²SCAN+rVV10": -1.61, "HSE06-D3(BJ)": -1.57, "rev-vdW-DF2": -1.23, "RPBE": -0.01, "ωB97M-V": -1.61}, "agreement": "The slab's 4 methods with dispersion agree on the sign, and span 0.38 eV, or 24% of r²SCAN+rVV10's value."}, {"quantity": "rise from that state", "definition": "The energy of the leaving gas and the surface after the step, less that state's. It is the leaving molecule's desorption (with any later settling of the surface), after the exchange, from the most strongly bound state that a separate search found. It matters only if the molecule reaches that state. The other values count from the path's own states.", "eV": {"r²SCAN+rVV10": 1.3, "HSE06-D3(BJ)": 1.2, "rev-vdW-DF2": 0.97, "RPBE": -0.13, "ωB97M-V": 1.23}, "agreement": "The slab's 4 methods with dispersion span 0.33 eV, or 25% of r²SCAN+rVV10's value. RPBE, without dispersion, has the opposite sign to r²SCAN+rVV10."}], "rate_constants": {"about": "log₁₀ of rates in s⁻¹ over one saddle at one site, by harmonic transition-state theory. Each takes its method's energies, and r²SCAN+rVV10's quantum vibrations of the atoms that the zero-point terms cover, with those under 50 cm⁻¹ raised to that. The spread is that of the methods with dispersion. It isn't the whole error, since tunnelling, other paths, anharmonic motion and the other atoms' entropy are left out. None is given where a barrier is too low for the theory, or from a molecule that the method binds by under 3kT. They haven't been checked against measurements, and aren't rates of growth or etching.", "tables": [{"of": "From the gas over the saddle. It's for a free site and an ideal gas at 1 Torr, and holds while adsorbed molecules mostly desorb again. None is given where they would mostly fill the site. The products lie above this saddle, so the whole step can be far slower.", "rates": [{"celsius": 150, "log10_per_second": {"r²SCAN+rVV10": null, "HSE06-D3(BJ)": null, "rev-vdW-DF2": 3.2, "RPBE": -8.1, "ωB97M-V": null}}, {"celsius": 250, "log10_per_second": {"r²SCAN+rVV10": null, "HSE06-D3(BJ)": null, "rev-vdW-DF2": 2.7, "RPBE": -6.5, "ωB97M-V": null}}, {"celsius": 350, "log10_per_second": {"r²SCAN+rVV10": 4.4, "HSE06-D3(BJ)": 3.9, "rev-vdW-DF2": 2.4, "RPBE": -5.3, "ωB97M-V": null}}]}, {"of": "From the path's start over the saddle. The molecule can desorb instead, so this doesn't rank gases by how readily they react. The products lie above this saddle, so the whole step can be far slower.", "rates": [{"celsius": 150, "log10_per_second": {"r²SCAN+rVV10": 6.3, "HSE06-D3(BJ)": 6.2, "rev-vdW-DF2": 7.0, "RPBE": null, "ωB97M-V": 7.0}, "spread_in_decades": 0.8}, {"celsius": 250, "log10_per_second": {"r²SCAN+rVV10": 7.6, "HSE06-D3(BJ)": 7.5, "rev-vdW-DF2": 8.2, "RPBE": null, "ωB97M-V": 8.2}, "spread_in_decades": 0.7}, {"celsius": 350, "log10_per_second": {"r²SCAN+rVV10": 8.5, "HSE06-D3(BJ)": 8.5, "rev-vdW-DF2": 9.0, "RPBE": null, "ωB97M-V": 9.0}, "spread_in_decades": 0.5}]}, {"of": "Backwards from the path's end over the saddle. The molecule can desorb instead, so this doesn't rank gases by how readily they react.", "rates": [{"celsius": 150, "log10_per_second": {"r²SCAN+rVV10": 3.7, "HSE06-D3(BJ)": 3.4, "rev-vdW-DF2": 4.5, "RPBE": null, "ωB97M-V": 3.8}, "spread_in_decades": 1.1}, {"celsius": 250, "log10_per_second": {"r²SCAN+rVV10": 5.5, "HSE06-D3(BJ)": 5.2, "rev-vdW-DF2": 6.2, "RPBE": null, "ωB97M-V": 5.5}, "spread_in_decades": 1.0}, {"celsius": 350, "log10_per_second": {"r²SCAN+rVV10": 6.7, "HSE06-D3(BJ)": 6.5, "rev-vdW-DF2": 7.3, "RPBE": null, "ωB97M-V": 6.8}, "spread_in_decades": 0.8}]}]}, "notes": ["Once the gas had left, the ligand moved to another atom, from Al16 to Al45.", "The potential also found a route to the products apart with no saddle, whose top it puts at -0.4 eV, so the gas may be able to leave without crossing this one.", "The bond B193–F183 is already made at the path's start, so the reagent is chemically bound there. A rough scan in DFT found no higher saddle on the way into that adduct."], "states": {"about": "All of these are r²SCAN+rVV10's, unless a key names another method. An atom's number is its place in the cell, and a bonded neighbour is any atom within about 1.3 times the sum of the covalent radii, which at a saddle can be a mere contact. Energies count from the surface before the step, with any arriving gas far away. An imaginary wavenumber is from DFT's curvature along a direction that the optimiser's model gave, so its size is a lower limit. Stiff vibrations are the harmonic ones above 1300 cm⁻¹, of the atoms around the reacting bonds alone. A slab's gap and edges are those of the whole thin slab at its k-points, surface states and underside included, so they aren't the material's own. Where a molecule has no bound empty level, its LUMO is a state of its box. The dipole is the whole cell's, and is positive where its positive end is on top.", "in_order": [{"state": "the surface before the step", "is": "a minimum", "lengths_Å": {"F183–Al45": 1.66}, "bonded_neighbours_Å": {"Al16": "F102 1.73, F103 1.75, F101 1.76, F100 1.76, F104 1.76", "Al45": "F183 1.66, F174 1.84, F170 1.84, F100 1.85, F175 1.86, F169 1.90", "F183": "Al45 1.66"}, "bader_charges_e": {"Al16": 2.66, "Al45": 2.66, "F183": -0.87}, "gap_eV": {"r²SCAN+rVV10": 6.76, "HSE06-D3(BJ)": 8.19}, "band_edges_from_the_vacuum_eV": {"r²SCAN+rVV10": {"highest_filled": -10.18, "lowest_empty": -3.42}, "HSE06-D3(BJ)": {"highest_filled": -11.36, "lowest_empty": -3.17}}, "dipole_e_Å": 0.0}, {"state": "the arriving gas", "is": "a molecule of BBr₃", "lengths_Å": {"B193–Br196": 1.9}, "bonded_neighbours_Å": {"B193": "Br196 1.90, Br194 1.90, Br195 1.90", "Br196": "B193 1.90"}, "bader_charges_e": {"B193": 1.73, "Br196": -0.58}, "homo_lumo_gap_eV": {"r²SCAN+rVV10": 4.63, "HSE06-D3(BJ)": 5.41}}, {"state": "the path's start", "is": "a minimum", "energy_eV": -1.15, "lengths_Å": {"Br196–Al16": 2.78, "B193–F183": 1.46, "B193–Br196": 2.06, "F183–Al45": 1.83}, "bonded_neighbours_Å": {"Al16": "F101 1.76, F103 1.77, F104 1.78, F102 1.79, F100 1.81, Br196 2.78", "Al45": "F175 1.78, F100 1.79, F169 1.80, F170 1.80, F174 1.80, F183 1.83", "F183": "B193 1.46, Al45 1.83", "B193": "F183 1.46, Br194 1.93, Br196 2.06, Br195 2.08", "Br196": "B193 2.06, Al16 2.78"}, "bader_charges_e": {"Al16": 2.64, "Al45": 2.66, "F183": -0.9, "B193": 1.75, "Br196": -0.54, "sum over the atoms from the gas": 0.13}, "gap_eV": {"r²SCAN+rVV10": 4.87, "HSE06-D3(BJ)": 5.68}, "dipole_e_Å": 0.34, "other_bonds_since_the_reactants": "Al44–Br195 formed"}, {"state": "the saddle", "is": "a saddle", "energy_eV": -0.56, "lengths_Å": {"Br196–Al16": 2.38, "B193–F183": 1.33, "B193–Br196": 3.36, "F183–Al45": 2.6}, "angles_deg": {"B193–Br196–Al16": 125, "Br196–B193–F183": 71, "Al45–F183–B193": 139}, "imaginary_wavenumber_per_cm": 41, "bonded_neighbours_Å": {"Al16": "F101 1.79, F103 1.80, F104 1.82, F102 1.86, F100 1.89, Br196 2.38", "Al45": "F100 1.75, F170 1.77, F169 1.77, F175 1.78, F174 1.81", "F183": "B193 1.33", "B193": "F183 1.33, Br194 1.87, Br195 1.93", "Br196": "Al16 2.38"}, "bader_charges_e": {"Al16": 2.62, "Al45": 2.66, "F183": -0.88, "B193": 2.02, "Br196": -0.76}, "gap_eV": {"r²SCAN+rVV10": 4.24, "HSE06-D3(BJ)": 5.02}, "dipole_e_Å": 0.69, "other_bonds_since_the_reactants": "Al44–Br195 formed"}, {"state": "the path's end", "is": "a minimum", "energy_eV": -1.35, "lengths_Å": {"Br196–Al16": 2.7, "B193–F183": 1.33, "B193–Br196": 5.42, "F183–Al45": 4.9}, "bonded_neighbours_Å": {"Al16": "F101 1.77, F104 1.79, F103 1.80, F102 1.81, F100 1.82, Br196 2.70", "Al45": "F175 1.80, F170 1.81, F100 1.82, F169 1.86, F174 1.89, Br196 2.48", "F183": "B193 1.33", "B193": "F183 1.33, F182 1.51, Br194 1.94, Br195 2.15", "Br196": "Al45 2.48, Al16 2.70"}, "bader_charges_e": {"Al16": 2.63, "Al45": 2.62, "F183": -0.86, "B193": 2.08, "Br196": -0.75}, "gap_eV": {"r²SCAN+rVV10": 4.78, "HSE06-D3(BJ)": 5.59}, "dipole_e_Å": 0.27, "other_bonds_since_the_reactants": "Al44–Br195, Al45–Br196 and F182–B193 formed"}, {"state": "the surface after the step", "is": "a minimum", "lengths_Å": {"Br196–Al16": 4.07}, "bonded_neighbours_Å": {"Al16": "F102 1.73, F101 1.75, F103 1.75, F104 1.76, F100 1.77", "Al45": "F174 1.83, F170 1.84, F100 1.84, F175 1.85, F169 1.91, Br196 2.31", "Br196": "Al45 2.31"}, "bader_charges_e": {"Al16": 2.66, "Al45": 2.62, "Br196": -0.78}, "gap_eV": {"r²SCAN+rVV10": 4.69, "HSE06-D3(BJ)": 5.5}, "band_edges_from_the_vacuum_eV": {"r²SCAN+rVV10": {"highest_filled": -8.12, "lowest_empty": -3.43}, "HSE06-D3(BJ)": {"highest_filled": -8.67, "lowest_empty": -3.17}}, "dipole_e_Å": 0.0, "other_bonds_since_the_reactants": "Al45–Br196 formed"}, {"state": "the leaving gas", "is": "a molecule of BBr₂F", "lengths_Å": {"B193–F183": 1.31}, "stiff_vibrations_per_cm": [1314], "bonded_neighbours_Å": {"F183": "B193 1.31", "B193": "F183 1.31, Br194 1.90, Br195 1.90"}, "bader_charges_e": {"F183": -0.84, "B193": 2.03}, "homo_lumo_gap_eV": {"r²SCAN+rVV10": 5.66, "HSE06-D3(BJ)": 6.46}}]}, "structures": {"about": "Positions in Å of the reacting groups and the atoms that hold them, with the vacuum along +z. The minima and saddles are r²SCAN+rVV10's. The slab is periodic in its plane, so two bonded atoms may be printed a cell apart.", "the path's start": "Al16 10.98 3.90 14.71; Al44 14.50 7.28 14.72; Al45 14.50 3.78 14.74; F100 12.76 4.13 14.46; F101 10.65 5.62 14.93; F102 10.62 4.11 12.96; F103 9.30 3.55 15.14; F104 11.26 2.15 14.50; F169 14.73 3.40 13.00; F170 14.13 2.05 15.09; F174 16.25 3.50 15.05; F175 14.82 5.51 14.46; F182 17.78 7.71 16.54; F183 14.39 4.01 16.55; B193 13.72 4.76 17.61; Br194 14.29 4.17 19.36; Br195 14.40 6.71 17.32; Br196 11.72 4.32 17.35", "the saddle": "Al16 11.01 3.86 14.79; Al44 14.52 7.34 14.69; Al45 14.45 3.80 14.65; F100 12.79 4.15 14.21; F101 10.71 5.61 14.97; F102 10.61 4.11 12.99; F103 9.27 3.54 15.10; F104 11.24 2.10 14.36; F169 14.81 3.41 12.96; F170 14.13 2.12 15.14; F174 16.19 3.54 15.06; F175 14.79 5.54 14.65; F182 17.77 7.70 16.53; F183 15.03 4.43 17.10; B193 14.69 5.34 18.01; Br194 14.38 4.88 19.79; Br195 14.72 7.19 17.45; Br196 11.94 3.72 16.98", "the path's end": "Al16 11.05 3.90 14.64; Al44 14.55 7.34 14.76; Al45 14.30 3.85 14.75; F100 12.71 4.19 13.94; F101 10.76 5.60 15.04; F102 10.50 4.14 12.93; F103 9.34 3.57 15.12; F104 11.27 2.14 14.40; F169 14.79 3.43 13.00; F170 14.14 2.06 15.00; F174 16.13 3.63 15.19; F175 14.78 5.56 14.50; F182 17.75 7.71 16.53; F183 17.52 5.84 17.85; B193 17.10 7.09 17.75; Br194 17.36 8.29 19.25; Br195 15.01 7.03 17.23; Br196 12.79 3.98 16.70", "the deeper bound state": "Al16 10.93 3.84 14.51; Al29 11.17 10.75 14.73; Al31 7.65 7.37 14.71; Al45 14.43 3.86 14.90; F100 12.67 4.10 14.37; F101 10.81 5.51 15.09; F102 10.52 4.20 12.87; F103 9.31 3.54 15.11; F104 11.22 2.12 14.40; F169 14.69 3.46 13.06; F170 14.11 2.07 15.13; F174 16.22 3.56 15.09; F175 14.84 5.59 14.36; F177 11.07 7.47 16.55; F183 10.76 7.85 18.78; B193 10.38 8.24 17.58; Br194 8.38 7.77 17.34; Br195 11.07 10.19 17.32; Br196 14.00 4.51 17.08"}, "run_times": ["search for a molecule's low forms with the learned potential OrbMol-v2, 2 runs (4 atoms): 11 to 13 s each on 8 vCPUs (AMD EPYC).", "search for the step's paths with the learned potential PET-MAD and D3(BJ) (196 atoms): 9,438 s on 16 vCPUs (AMD EPYC).", "r²SCAN+rVV10 relaxation, with the learned potential PET-MAD choosing the steps, 13 runs (192 to 196 atoms): 73 to 293 s each on 16 vCPUs (AMD EPYC, Intel Xeon).", "r²SCAN+rVV10 single point, with a search for lower electronic states, 16 runs (192 to 196 atoms): 71 to 236 s each on 16 vCPUs (AMD EPYC, Intel Xeon).", "r²SCAN+rVV10 relaxation of a molecule in the DFT code, with the learned potential PET-MAD choosing the steps, 3 runs (4 atoms): 14 to 41 s each on 8 vCPUs (AMD EPYC, Intel Xeon).", "r²SCAN+rVV10 single point of a molecule in the DFT code, with a search for lower electronic states, 5 runs (4 atoms): 17 to 60 s each on 8 vCPUs (AMD EPYC, Intel Xeon).", "r²SCAN+rVV10 search for saddles and their ends in the DFT code, with the learned potential PET-MAD choosing the steps, 2 runs (196 atoms): 939 to 3,206 s each on 16 vCPUs (AMD EPYC).", "rev-vdW-DF2 single point of a molecule in the DFT code, with a search for lower electronic states, 4 runs (4 atoms): 21 to 47 s each on 8 vCPUs (AMD EPYC, Intel Xeon).", "RPBE single point of a molecule in the DFT code, with a search for lower electronic states, 4 runs (4 atoms): 10 to 20 s each on 8 vCPUs (AMD EPYC, Intel Xeon).", "HSE06-D3(BJ) single point of a molecule in the DFT code, with a search for lower electronic states, 3 runs (4 atoms): 32 to 46 s each on 8 vCPUs (AMD EPYC, Intel Xeon).", "ωB97M-V single point of a molecule in the DFT code, with a search for lower electronic states, 3 runs (4 atoms): 75 to 163 s each on 8 vCPUs (AMD EPYC, Intel Xeon).", "rev-vdW-DF2 single point, with a search for lower electronic states, 4 runs (192 to 196 atoms): 55 to 154 s each on 16 vCPUs (AMD EPYC, Intel Xeon).", "RPBE single point, with a search for lower electronic states, 4 runs (192 to 196 atoms): 38 to 114 s each on 16 vCPUs (AMD EPYC, Intel Xeon).", "HSE06-D3(BJ) single point, with a search for lower electronic states, 3 runs (192 atoms): 15 to 18 s each on one H200.", "ωB97M-V single point, with a search for lower electronic states, 3 runs (192 atoms): 34 to 45 s each on one H200.", "rev-vdW-DF2 single points on 4 structures in the DFT code, with a search for lower electronic states (196 atoms): 296 s on 16 vCPUs (AMD EPYC).", "RPBE single points on 4 structures in the DFT code, with a search for lower electronic states (196 atoms): 353 s on 16 vCPUs (AMD EPYC).", "HSE06-D3(BJ) single points on 4 structures in the DFT code, with a search for lower electronic states (196 atoms): 76 s on one H100.", "ωB97M-V single points on 4 structures in the DFT code, with a search for lower electronic states (196 atoms): 168 s on one H100.", "r²SCAN+rVV10 force constants by finite differences in the DFT code, 5 runs (192 to 196 atoms): 912 to 2,059 s each on 16 vCPUs (AMD EPYC, Intel Xeon).", "r²SCAN+rVV10 force constants by finite differences in the DFT code, 2 runs (4 atoms): 125 to 142 s each on 8 vCPUs (AMD EPYC, Intel Xeon).", "search for bound states with the learned potential PET-MAD and D3(BJ) (196 atoms): 543 s on 16 vCPUs (AMD EPYC).", "HSE06-D3(BJ) single point, with a search for lower electronic states (196 atoms): 19 s on one H100.", "ωB97M-V single point, with a search for lower electronic states (196 atoms): 47 s on one H100.", "search for low forms with the learned potential PET-MAD and D3(BJ) (192 atoms): 4,696 s on 16 vCPUs (AMD EPYC).", "r²SCAN+rVV10 relaxation of a molecule in the DFT code, with the learned potential OrbMol-v2 choosing the steps, 2 runs (4 atoms): 14 to 15 s each on 16 vCPUs (AMD EPYC).", "HSE06-D3(BJ) single point of a molecule in the DFT code, with a search for lower electronic states (4 atoms): 11 s on one H200.", "ωB97M-V single point of a molecule in the DFT code, with a search for lower electronic states (4 atoms): 12 s on one H200."]}